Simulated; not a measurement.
{"formula": "Ce3MnGaS7", "space_group": "P6_3", "property": "lattice thermal conductivity", "of": {"temperature_K": 600}, "method": {"name": "the phonons' Boltzmann equation with three-phonon, four-phonon and isotope scattering but none by spins, and wave-like tunnelling between branches, on forces from r²SCAN", "program": "The DFT code, phono3py 4.13 and FourPhonon 1.3, with our own scripts for the force constants", "known_error": "In our test of r²SCAN near 300 K on 7 crystals with such strongly damped phonons, it was typically a factor of 1.4 from the measured value, and mostly too low. None of those was a metal or a magnet, or held hydrogen."}, "notes": ["The crystal is taken as perfectly ordered, and any mixing of its elements on one kind of site, as in a solid solution, would usually lower the conductivity, and greatly if their masses differ widely.", "The conductivity is a mean over directions, for the perfect lattice as it is at 0 K, whether or not that survives to this temperature.", "The force constants were fitted to the forces in 58 randomly displaced supercells, with Born charges found by perturbation theory with PBEsol+U, on the crystal as relaxed in that, with a U of 4 eV on Ce and 3.9 eV on Mn.", "The forces are those of the antiferromagnetic state that was calculated, at 0 K. Heat that the spins carry is left out, and so is their scattering of phonons. That scattering would lower the lattice's part, above all where the spins are disordered. In our test at 300 K, MnF₂, MnO and MnTe, and NiO and Fe₂O₃ with a U, came out at 0.7 to 1.4 times their measured conductivities, but Cr₂O₃ at 3.4 times.", "The strongest bonds set the cubic forces' share, which says little of a loosely held atom.", "The carriers' medians are weighted by the heat that each mode carries, and that of the free path needn't be the product of the other two. These medians follow whichever modes still carry the heat, so more scattering can raise them.", "Branches are counted from the lowest at each wavevector.", "The phonons' mesh has 225 wavevectors, and a listed mode's share of the heat is that of all its equivalent wavevectors together. The modes nearest Γ also stand for the longer waves that the mesh misses, so their shares, and those of the lowest frequencies, depend on the mesh.", "Tunnelling between branches is in the conductivity, and is left out of the shares of the heat and of the medians.", "An element's sites are numbered in the order in which the structure lists them.", "The heat capacity and the diffusivity too are the vibrations' alone.", "Wavevectors q are in the reciprocal axes of the conventional cell.", "The remaining notes are on the crystal's structure and ground state.", "r²SCAN leaves the 4f electron of trivalent Ce at the Fermi level, which can make an insulator a metal. A partly filled 4f shell has several states in r²SCAN, and a calculation can end in one that is up to 0.1 eV per atom above the lowest.", "r²SCAN can choose the wrong magnetic order, or give one to a crystal that really has none."], "caution": "Some of these results are doubtful; see the notes after them.", "structure": {"cell": {"a": 10.128, "c": 6.079}, "sites": [["Ce", "6c", 0.1438, 0.3755, 0], ["Mn", "2a", 0, 0, 0.2903], ["Ga", "2b", "1/3", "2/3", 0.4186], ["S", "2b", "1/3", "2/3", 0.7872], ["S", "6c", 0.0923, 0.2356, 0.5495], ["S", "6c", 0.0974, 0.5788, 0.2696]], "relaxed_in": "r²SCAN", "starting_structure": "a calculated one from the Open Quantum Materials Database"}, "values": {"conductivity_W_per_m_K": 1.0, "conductivity_by_axis_W_per_m_K": {"a": 0.89, "b": 0.89, "c": 1.2}, "isotopically_pure_conductivity_W_per_m_K": 1.0, "conductivity_in_100_nm_grains_W_per_m_K": 0.84, "conductivity_by_axis_within_one_100_nm_grain_W_per_m_K": {"a": 0.74, "b": 0.74, "c": 1.0}, "frequency_below_which_heat_is_carried_in_100_nm_grains_cm-1": {"50%": 37, "90%": 99}, "percent_of_heat_by_the_lowest_three_branches_in_100_nm_grains": 75, "lattice_thermal_diffusivity_mm2_per_s": 0.56, "isochoric_heat_capacity_MJ_per_m3_K": 1.8, "heat_carriers": {"median_free_path_nm": 23, "median_speed_km_per_s": 2.4, "median_lifetime_ps": 7.2, "percent_of_heat_capacity_that_carries_half_the_heat": 0.39}, "frequency_below_which_heat_is_carried_cm-1": {"50%": 34, "90%": 78}, "percent_of_heat_by_frequency_cm-1": {"0 to 40": 62, "40 to 60": 21, "60 to 80": 8, "80 to 100": 2, "100 to 120": 2, "120 to 140": 1, "over 140": 5}, "percent_of_heat_by_branch": {"1": 29, "2": 24, "3": 27, "4": 2, "5": 2, "6": 2, "7 to 72": 13}, "modes_that_carry_the_most_heat": [{"branch": 3, "at": "q = (1/5, 0, 1/9)", "equivalent_wavevectors": 12, "frequency_cm-1": 44, "speed_km_per_s": 4.0, "lifetime_ps": 6.5, "percent_of_heat": 8.9}, {"branch": 3, "at": "q = (1/5, 0, 0)", "equivalent_wavevectors": 6, "frequency_cm-1": 34, "speed_km_per_s": 3.9, "lifetime_ps": 10, "percent_of_heat": 8.7}, {"branch": 1, "at": "q = (1/5, 0, 1/9)", "equivalent_wavevectors": 12, "frequency_cm-1": 21, "speed_km_per_s": 2.1, "lifetime_ps": 17, "percent_of_heat": 6.9}, {"branch": 3, "at": "q = (0, 0, 1/9)", "equivalent_wavevectors": 2, "frequency_cm-1": 25, "speed_km_per_s": 4.1, "lifetime_ps": 27, "percent_of_heat": 6.8}, {"branch": 1, "at": "q = (1/5, 0, 0)", "equivalent_wavevectors": 6, "frequency_cm-1": 20, "speed_km_per_s": 2.5, "lifetime_ps": 18, "percent_of_heat": 6.3}, {"branch": 2, "at": "q = (1/5, 0, 0)", "equivalent_wavevectors": 6, "frequency_cm-1": 21, "speed_km_per_s": 2.7, "lifetime_ps": 15, "percent_of_heat": 6.0}, {"branch": 2, "at": "q = (1/5, 0, 1/9)", "equivalent_wavevectors": 12, "frequency_cm-1": 26, "speed_km_per_s": 2.5, "lifetime_ps": 11, "percent_of_heat": 6.0}, {"branch": 1, "at": "q = (1/5, 0, 2/9)", "equivalent_wavevectors": 12, "frequency_cm-1": 33, "speed_km_per_s": 2.3, "lifetime_ps": 8.1, "percent_of_heat": 3.1}], "heat_capacity_weighted_anharmonic_linewidth_percent_of_frequency": 6.0, "cubic_forces_at_classical_thermal_displacements_percent_of_harmonic": 26, "four_phonon_percent_of_heat_carrying_phonons_scattering": 9, "tunnelling_percent_of_conductivity": 28}, "ground_state": {"method": "r²SCAN", "program": "dft", "energy_above_hull_meV_per_atom": 0, "magnetic_order": "antiferromagnetic", "kind_of_order_is_decided_in_this_method": false}, "notes_on_the_results": {"notes": ["The conductivity would be 7% higher without four-phonon scattering, and unchanged in the relaxation-time approximation.", "Our own correction for the longest sound waves, which phono3py's mesh samples poorly, gives 15% of the conductivity.", "The grains' walls are taken to scatter every phonon. The conductivity in grains includes 0.29 W/(m K) of tunnelling, which was calculated again with the walls' scattering added to the modes' widths. The values by axis within one grain include tunnelling.", "Tunnelling isn't calculated again for the mean values without four-phonon scattering and with one isotope of each element, but is held at 0.29 W/(m K).", "By the fitted force constants, the lowest optical mode at Γ is 50 cm⁻¹, moving the atoms mostly perpendicular to c, with 81% of its kinetic energy on Ce and 16% on S (10% on S2); and the lowest mode of the waves that double the cell, at M, is 42 cm⁻¹, moving the atoms mostly perpendicular to c, with 72% of its kinetic energy on Ce and 20% on S (11% on S3). A mode can be low because its atoms are heavy, so these shares needn't show which atom is held most loosely.", "At 600 K its phonons are strongly damped. Heat then also shifts their frequencies, which is left out, and can change the value by a third or more.", "The fitted force constants give no imaginary phonon.", "Its stability wasn't tested further by a spectrum from frozen waves.", "The remaining notes are on the crystal's structure and ground state.", "The magnetic order is undecided, since the lowest states are too close to rank with confidence.", "Beside the open 4f shell of trivalent Ce, the gap in r²SCAN usually opens at the 4f levels, and one of this size was typically a third of HSE06's in our tests."]}, "run_times": {"this_property": ["Drawing of randomly displaced supercells: 2 s on 4 vCPUs (AMD EPYC).", "r²SCAN single point, 62 runs (spin-polarised): from 87 s (72 atoms, 4 k-points) to 27 min (120 atoms, 12 k-points) on 16 vCPUs, summing to 4.8 h.", "PBEsol+U single point, with its SCF unconverged (24 atoms, 36 k-points, spin-polarised): 9.2 min on 4 vCPUs (AMD EPYC).", "PBEsol+U single point, 2 runs (24 atoms, spin-polarised): 2.8 min (112 k-points) and 6.5 min (36 k-points) on 16 vCPUs (AMD EPYC).", "PBEsol+U single point, 3 runs (24 atoms, spin-polarised): from 59 s (16 k-points, light settings) to 3.4 min (36 k-points) on 4 vCPUs, summing to 5.4 min.", "PBEsol+U search for the lowest filling of the orbitals, 2 runs (24 atoms, 12 k-points, spin-polarised, light settings): 85 s to 8.7 min each on 4 vCPUs (AMD EPYC).", "PBEsol+U relaxation (24 atoms, 36 k-points, spin-polarised, 8 steps): 7.6 min on 16 vCPUs (AMD EPYC).", "PBEsol+U single point with band energies, 4 runs (24 atoms, 112 k-points, spin-polarised): from 1.7 min (bands at 21 k-points) to 3.0 min (bands at 88 k-points) on 16 vCPUs (AMD EPYC), summing to 8.9 min.", "PBEsol+U DFPT permittivity and Born charges with their ground state (24 atoms, 45 k-points, 288-point k-mesh for the field's response in a reduced basis, spin-polarised): 15 min on 32 vCPUs (Intel Xeon).", "phono3py and FourPhonon, phonon Boltzmann transport with three-phonon scattering and randomly sampled four-phonon processes, after a fit of force constants to given forces (24 atoms, 225 three-phonon q-points): 2.5 min on 16 vCPUs (AMD EPYC).", "Together these used 94 vCPU-hours."]}}